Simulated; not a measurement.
{"formula": "Mn6AlP4", "space_group": "P-6m2", "property": "relaxed structure and formation energy", "method": {"name": "r²SCAN", "program": "dft", "known_error": "On magnetic metals in our tests, it missed measured formation enthalpies by 0.08 eV per atom and volumes by 2% on average. Its competing phases and elements may have used any of our builds. Put on one zero, their energies agreed within 0.13 meV per atom in nine of ten, but about one magnetic run in fifty ended in another state."}, "notes": ["A learned potential took the relaxation's first steps, and DFT finished it. No distortion of lower symmetry was looked for, except any that an order of spins or orbitals brings, so the crystal may be unstable against one.", "The hull is built from a list of measured and predicted phases of these elements, in the same method. Most of those were relaxed by a learned potential and then loosely by DFT, which in a few left the potential's cell as it was.", "In our tests the cohesive energies of 22 transition metals missed by 0.4 eV per atom on average, and a compound carries its elements' errors in proportion.", "The states at the Fermi level are averaged over about 0.1 eV.", "A label such as Mn1 counts that element's sites, in the structure's order.", "Our list of phases has no other structure of this formula, so none was compared.", "A non-collinear magnetic order, of which none was calculated, may be lower.", "r²SCAN can give a metal moments that are too large, or that the real one lacks, and can choose the wrong order."], "caution": "Some of these results are doubtful; see the notes after them.", "values": {"formation_energy_eV_per_atom": -0.482, "energy_above_hull_meV_per_atom": 106, "cohesive_energy_eV_per_atom": 3.8, "band_gap_eV": 0.0, "states_at_fermi_level_per_eV_per_atom": 0.45, "unenhanced_sommerfeld_coefficient_mJ_per_K2_per_mol_of_atoms": 1.06, "density_g_per_cm3": 5.75, "volume_Å3_per_atom": 12.61, "magnetic_order": "antiferromagnetic", "kind_of_order_is_decided_in_this_method": false, "net_moment_μB_per_formula_unit": 0.0, "dimensions_of_bonding": 3, "is_polar": false, "nearest_neighbours_Å": {"Mn–P": 2.27, "Al–P": 2.7}, "neighbours": {"Mn1": "5 P (1 at 2.41 and 4 at 2.42 Å) and 6 Mn (4 at 2.69 and 2 at 2.79 Å)", "Mn2": "4 P (2 at 2.27 and 2 at 2.32 Å), 6 Mn (4 at 2.69 and 2 at 2.83 Å) and 2 Al at 2.90 Å [MnP₄ tetrahedron, angles 91 to 114°]", "Al": "6 P at 2.70 Å and 6 Mn at 2.90 Å [AlP₆ trigonal prism]", "P1": "9 Mn (6 at 2.32 and 3 at 2.41 Å)", "P2": "6 Mn (2 at 2.27 and 4 at 2.42 Å) and 2 Al at 2.70 Å"}, "shortest_distances_of_other_pairs_Å": {"Al–Al": 3.3}, "lowest_mixture_of_other_formulas": [{"formula": "Mn2P", "space_group": "Pnma", "share_of_atoms": 0.818, "formation_energy_eV_per_atom": -0.553, "structure_is_by_analogy": true}, {"formula": "AlP", "space_group": "F-43m", "share_of_atoms": 0.182, "formation_energy_eV_per_atom": -0.746, "structure_is_from": "the Materials Project"}], "energy_above_that_mixture_meV_per_atom": 106}, "structure": {"cell": {"a": 6.967, "c": 3.3}, "sites": [["Mn", "3j", 0.533, 0.467, 0], ["Mn", "3k", 0.1978, 0.8022, 0.5], ["Al", "1a", 0, 0, 0], ["P", "1c", "1/3", "2/3", 0], ["P", "3k", 0.8227, 0.1773, 0.5]], "relaxed_in": "r²SCAN", "before_relaxation": {"source": "a calculated one from the Alexandria database", "space_group": "P-6m2", "cell": {"a": 6.877, "c": 3.213}, "sites": [["Mn", "3j", 0.5383, 0.4617, 0], ["Mn", "3k", 0.1969, 0.8031, 0.5], ["Al", "1a", 0, 0, 0], ["P", "1c", "1/3", "2/3", 0], ["P", "3k", 0.8214, 0.1786, 0.5]]}}, "notes_on_the_results": {"notes": ["Through its 5 P, Mn1 shares edges with 8 Mn and 2 Al, and corners with 12 Mn (Mn–P–Mn 120 to 135°) and 4 Al. Through its 4 P, Mn2 shares edges with 6 Mn and 2 Al, and corners with 14 Mn (Mn–P–Mn 91 to 139°). Through its 6 P, Al shares faces with 2 Al, edges with 12 Mn, and corners with 12 Mn.", "The formation energy is relative to antiferromagnetic δ-Mn (lower in r²SCAN than its usual form), fcc Al and black P (measured enthalpies usually start from red P or else from white P, which lies higher).", "The Mn₂P in the mixture lies 18 meV per atom below a measured form, which is in space group P-62m (COD 1539073).", "The relaxed crystal is itself among the listed phases, one from Alexandria.", "The magnetic order is undecided, since the lowest states are too close to rank with confidence.", "In its magnetic order, a distortion strains the crystal by up to 0.5% and shifts atoms by up to 0.03 Å, which is averaged out in the structure that is given."]}, "run_times": {"relaxation_and_ground_state": ["The learned potential PET-OMat, first guess at the structure, which DFT may not use (11 atoms): 8 s on 4 vCPUs (AMD EPYC).", "r²SCAN single point, 7 runs (11 atoms): from 11 s (432 k-points, light settings) to 28 s (735 k-points, spin-polarised) on 4 vCPUs (AMD EPYC), summing to 2.2 min.", "r²SCAN single point, 19 runs (spin-polarised): from 11 s (11 atoms, 432 k-points, light settings) to 67 s (22 atoms, 360 k-points) on 16 vCPUs (AMD EPYC), summing to 6.1 min.", "r²SCAN relaxation, 8 runs (spin-polarised): from 16 s (11 atoms, 432 k-points, 7 steps) to 97 s (22 atoms, 147 k-points, 9 steps) on 16 vCPUs (AMD EPYC), summing to 5.2 min.", "r²SCAN single point with band energies (22 atoms, 360 k-points, bands at 167 k-points, spin-polarised): 73 s on 16 vCPUs (AMD EPYC).", "Together these used 3.5 vCPU-hours."]}}